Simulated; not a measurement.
{"formula": "LaY2Ir2PtZn3", "space_group": "Amm2", "property": "electric field gradients and quadrupole couplings", "method": {"name": "r²SCAN", "program": "dft", "known_error": "These runs use's own PAW data, which differ from the ground state's."}, "notes": ["The gradients are for atoms at rest. Vzz is the tensor's principal value of largest size. A coupling is the size of eQVzz/h, for the isotope's tabulated quadrupole moment Q (Stone, IAEA, INDC(NDS)-0833, 2021). A site's number counts its element's sites in the structure's order.", "Spin–orbit coupling is left out, which can move the gradients at and beside Ir and Pt. In our tests it moved some heavy elements' by next to nothing, and Bi's in Bi₂Se₃ by over half.", "We haven't compared a gradient at Pt with measurement, so the known error doesn't cover it."], "caution": "Some of these results are doubtful; see the notes after them.", "values": {"sites": {"La": {"Vzz_1e21_V_per_m2": 3.74, "asymmetry": 0.41, "isotope": "139La", "quadrupole_coupling_size_MHz": 18.6, "highest_NQR_line_MHz": 3.92}, "Y": {"Vzz_1e21_V_per_m2": 3.18, "asymmetry": 0.99}, "Ir": {"Vzz_1e21_V_per_m2": 22.6, "asymmetry": 0.49, "Vzz_axis": "along a", "isotope": "191Ir", "quadrupole_coupling_size_MHz": 447, "highest_NQR_line_MHz": 232}, "Pt": {"Vzz_1e21_V_per_m2": -3.83, "asymmetry": 0.19}, "Zn1": {"Vzz_1e21_V_per_m2": 1.43, "asymmetry": 0.16, "isotope": "67Zn", "quadrupole_coupling_size_MHz": 4.23, "highest_NQR_line_MHz": 1.26}, "Zn2": {"Vzz_1e21_V_per_m2": -2.14, "asymmetry": 0.11, "isotope": "67Zn", "quadrupole_coupling_size_MHz": 6.31, "highest_NQR_line_MHz": 1.89}}}, "structure": {"cell": {"a": 3.919, "b": 12.503, "c": 7.24}, "sites": [["La", "2a", 0, 0, 0], ["Y", "4d", 0, 0.205, 0.3786], ["Ir", "4e", 0.5, 0.1692, 0.0818], ["Pt", "2a", 0, 0, 0.5797], ["Zn", "2b", 0.5, 0, 0.3448], ["Zn", "4e", 0.5, 0.1282, 0.7026]], "relaxed_in": "r²SCAN", "starting_structure": "a calculated one from the Open Quantum Materials Database"}, "ground_state": {"method": "r²SCAN", "program": "dft", "energy_above_hull_meV_per_atom": 19, "magnetic_order": "none"}, "notes_on_the_results": {"notes": ["By Löwdin's projections in the DFT code, Ir's d orbitals hold 8.32 electrons, and dxy + dx²−y² − (dxz + dyz)/2 − dz² is +0.01, with z along the axis of Vzz. These counts move charge from anions to cations, so they compare only between sites with like neighbours, and to about 0.03 electron. A positive imbalance makes Vzz more positive, but uneven p orbitals, which aren't counted, often outweigh it.", "The gradient at Pt is what is left of large parts that cancel.", "The gradient at Ir is less sure than the known error says.", "At La, Y, Pt, Zn1 and Zn2, a coarser mesh of k-points may change the gradient by up to a quarter, or by 0.04 × 10²¹ V/m² where it is small.", "Where the asymmetry is near 1, Vzz's sign and axis say little."]}, "run_times": {"this_property": ["r²SCAN single point with electric field gradients (9 atoms, 2,304 k-points): 1.8 min on 16 vCPUs (Intel Xeon).", "r²SCAN single point with electric field gradients on a coarser k-mesh as a check (9 atoms, 1,092 k-points): 60 s on 4 vCPUs (Intel Xeon).", "r²SCAN single point (9 atoms, 528 k-points): 51 s on 4 vCPUs (AMD EPYC).", "Together these used 37 vCPU-minutes."]}}